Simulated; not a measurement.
{"formula": "NiAl2GeO6", "space_group": "R3", "property": "Bader charges", "method": {"name": "r²SCAN+U (U = 2.4 eV on Ni), with Bader's analysis of the density", "program": "our DFT code", "known_error": "In our tests on over 100 crystals, our DFT code's and VASP's mean charges of an element differed by 0.01 e in the median, and by about 0.3 e at most, in perchlorates, where our DFT code's match a calculation with all the electrons."}, "notes": ["A Bader charge is not an oxidation state: in a salt it's usually smaller, and in an alloy it also counts how the atoms share the space.", "Our own script averages the atoms' charges, and gives any maximum of the density on a bond between two like atoms of a non-metal or metalloid to those atoms.", "The remaining notes are on the crystal's structure and ground state.", "In our tests on oxides of divalent Mn or Ni, the gap in r²SCAN with a U was mostly too narrow, by up to 1.8 eV.", "r²SCAN+U can choose the wrong magnetic order, or give one to a crystal that really has none."], "caution": "The crystal's structure or ground state is in some doubt; see the notes after the results.", "values": {"mean_charges_e": {"Ni": 1.33, "Al": 2.59, "Ge": 2.52, "O": -1.51}, "mean_basin_volumes_Å3": {"Ni": 8.5, "Al": 3.2, "Ge": 6.2, "O": 11.5}}, "structure": {"cell": {"a": 4.86, "c": 13.235}, "sites": [["Ni", "3a", 0, 0, 0], ["Al", "3a", 0, 0, 0.2059], ["Al", "3a", 0, 0, 0.7067], ["Ge", "3a", 0, 0, 0.5058], ["O", "9b", 0.0178, 0.3467, 0.7765], ["O", "9b", 0.0537, 0.6948, 0.2709]], "relaxed_in": "r²SCAN+U (U = 2.4 eV on Ni)", "starting_structure": "a calculated one from the Alexandria database"}, "ground_state": {"method": "r²SCAN+U", "program": "our DFT code", "energy_above_hull_meV_per_atom": 38, "magnetic_order": "antiferromagnetic", "kind_of_order_is_decided_in_this_method": false}, "notes_on_the_results": {"notes": ["The remaining notes are on the crystal's structure and ground state.", "The magnetic order is undecided, since the lowest states are too close to rank with confidence.", "The gap depends on the order: in r²SCAN+U and on the same k-points, another state, with a net moment of 2.0 μB per formula unit, has a gap that is 0.21 eV narrower."]}, "run_times": {"this_property": ["Our DFT code, r²SCAN+U single point with Bader charges (20 atoms, 256 k-points, spin-polarised): 36 s on 16 vCPUs (AMD EPYC)."]}}